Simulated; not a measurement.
{"formula": "Sc3CrO6", "space_group": "R-3", "property": "lattice thermal conductivity", "of": {"temperature_K": 600}, "method": {"name": "the phonons' Boltzmann equation with three-phonon, four-phonon and isotope scattering but none by spins, and wave-like tunnelling between branches, on forces from r²SCAN+U", "program": "The DFT code, phono3py 4.13 and FourPhonon 1.3, with our own scripts for the force constants", "known_error": "In our test of r²SCAN near 300 K on 44 crystals that are bonded in three dimensions, it lay typically 13% above single crystals' measured values and 50% above polycrystals', and one in ten was off by a factor of 2. None of those was a metal or a magnet, or held hydrogen."}, "notes": ["The crystal is taken as perfectly ordered, and any mixing of its elements on one kind of site, as in a solid solution, would usually lower the conductivity, and greatly if their masses differ widely.", "The conductivity is a mean over directions, for the perfect lattice as it is at 0 K, whether or not that survives to this temperature.", "The force constants were fitted to the forces in 70 randomly displaced supercells, with Born charges found by perturbation theory with PBEsol+U, on the crystal as relaxed in that, with a U of 2.8 eV on Cr.", "The forces are those of the ferromagnetic state that was calculated, at 0 K. Heat that the spins carry is left out, and so is their scattering of phonons. That scattering would lower the lattice's part, above all where the spins are disordered. In our test at 300 K, MnF₂, MnO and MnTe, and NiO and Fe₂O₃ with a U, came out at 0.7 to 1.4 times their measured conductivities, but Cr₂O₃ at 3.4 times.", "The strongest bonds set the cubic forces' share, which says little of a loosely held atom.", "The carriers' medians are weighted by the heat that each mode carries, and that of the free path needn't be the product of the other two. These medians follow whichever modes still carry the heat, so more scattering can raise them.", "Branches are counted from the lowest at each wavevector.", "The phonons' mesh has 375 wavevectors, and a listed mode's share of the heat is that of all its equivalent wavevectors together. The modes nearest Γ also stand for the longer waves that the mesh misses, so their shares, and those of the lowest frequencies, depend on the mesh.", "Tunnelling between branches is in the conductivity, and is left out of the shares of the heat and of the medians.", "An element's sites are numbered in the order in which the structure lists them.", "The heat capacity and the diffusivity too are the vibrations' alone.", "Wavevectors q are in the reciprocal axes of the conventional cell.", "The remaining notes are on the crystal's structure and ground state.", "In our tests on oxides, the gap in r²SCAN with a U missed measured ones by 0.5 eV on average, and was about as often too wide as too narrow.", "r²SCAN+U can choose the wrong magnetic order, or give one to a crystal that really has none."], "caution": "The crystal's structure or ground state is in some doubt; see the notes after the results.", "structure": {"cell": {"a": 8.773, "c": 10.225}, "sites": [["Sc", "18f", 0.0426, 0.2673, 0.2051], ["Cr", "3a", 0, 0, 0], ["Cr", "3b", 0, 0, 0.5], ["O", "18f", 0.0247, 0.2087, 0.4009], ["O", "18f", 0.0274, 0.1867, 0.8784]], "relaxed_in": "r²SCAN+U (U = 1 eV on Cr)", "starting_structure": "a calculated one from the Alexandria database"}, "values": {"conductivity_W_per_m_K": 8.6, "conductivity_by_axis_W_per_m_K": {"a": 8.9, "b": 8.9, "c": 8.1}, "isotopically_pure_conductivity_W_per_m_K": 8.6, "conductivity_in_100_nm_grains_W_per_m_K": 6.4, "conductivity_by_axis_within_one_100_nm_grain_W_per_m_K": {"a": 6.7, "b": 6.7, "c": 5.8}, "frequency_below_which_heat_is_carried_in_100_nm_grains_cm-1": {"50%": 121, "90%": 272}, "percent_of_heat_by_the_lowest_three_branches_in_100_nm_grains": 66, "lattice_thermal_diffusivity_mm2_per_s": 2.6, "isochoric_heat_capacity_MJ_per_m3_K": 3.36, "heat_carriers": {"median_free_path_nm": 25, "median_speed_km_per_s": 4.4, "median_lifetime_ps": 5.5, "percent_of_heat_capacity_that_carries_half_the_heat": 0.83}, "frequency_below_which_heat_is_carried_cm-1": {"50%": 95, "90%": 241}, "percent_of_heat_by_frequency_cm-1": {"0 to 50": 18, "50 to 100": 35, "100 to 150": 22, "150 to 200": 11, "200 to 250": 5, "250 to 300": 4, "300 to 350": 2, "over 350": 3}, "percent_of_heat_by_branch": {"1": 24, "2": 30, "3": 22, "4": 4, "5": 2, "6": 2, "7 to 60": 17}, "modes_that_carry_the_most_heat": [{"branch": 2, "at": "q = (1/5, 0, 0)", "equivalent_wavevectors": 6, "frequency_cm-1": 44, "speed_km_per_s": 5.0, "lifetime_ps": 32, "percent_of_heat": 5.9}, {"branch": 3, "at": "q = (1/5, 0, 0)", "equivalent_wavevectors": 6, "frequency_cm-1": 77, "speed_km_per_s": 8.6, "lifetime_ps": 9.0, "percent_of_heat": 5.0}, {"branch": 3, "at": "q = (0, 1/5, 1/5)", "equivalent_wavevectors": 6, "frequency_cm-1": 95, "speed_km_per_s": 8.6, "lifetime_ps": 7.5, "percent_of_heat": 3.3}, {"branch": 1, "at": "q = (1/5, 0, 0)", "equivalent_wavevectors": 6, "frequency_cm-1": 39, "speed_km_per_s": 4.5, "lifetime_ps": 22, "percent_of_heat": 3.3}, {"branch": 2, "at": "q = (1/5, 0, 1/5)", "equivalent_wavevectors": 6, "frequency_cm-1": 53, "speed_km_per_s": 4.9, "lifetime_ps": 19, "percent_of_heat": 2.8}, {"branch": 2, "at": "q = (0, 0, 1/5)", "equivalent_wavevectors": 2, "frequency_cm-1": 30, "speed_km_per_s": 4.5, "lifetime_ps": 63, "percent_of_heat": 2.4}, {"branch": 1, "at": "q = (0, 0, 1/5)", "equivalent_wavevectors": 2, "frequency_cm-1": 30, "speed_km_per_s": 4.5, "lifetime_ps": 63, "percent_of_heat": 2.4}, {"branch": 3, "at": "q = (1/5, 0, 1/5)", "equivalent_wavevectors": 6, "frequency_cm-1": 93, "speed_km_per_s": 8.3, "lifetime_ps": 5.5, "percent_of_heat": 2.3}], "heat_capacity_weighted_anharmonic_linewidth_percent_of_frequency": 2.3, "cubic_forces_at_classical_thermal_displacements_percent_of_harmonic": 19, "four_phonon_percent_of_heat_carrying_phonons_scattering": 5, "tunnelling_percent_of_conductivity": 12}, "ground_state": {"method": "r²SCAN+U", "program": "dft", "energy_above_hull_meV_per_atom": 0, "magnetic_order": "ferromagnetic", "kind_of_order_is_decided_in_this_method": false}, "notes_on_the_results": {"notes": ["The conductivity would be 5% higher without four-phonon scattering, and unchanged in the relaxation-time approximation.", "Our own correction for the longest sound waves, which phono3py's mesh samples poorly, gives 13% of the conductivity.", "The grains' walls are taken to scatter every phonon. The conductivity in grains includes 1.0 W/(m K) of tunnelling, which was calculated again with the walls' scattering added to the modes' widths. The values by axis within one grain include tunnelling.", "Tunnelling isn't calculated again for the mean values without four-phonon scattering and with one isotope of each element, but is held at 1.0 W/(m K).", "By the fitted force constants, the lowest optical mode at Γ is 166 cm⁻¹, with 58% of its kinetic energy on Sc, 29% on O (17% on O2 and 12% on O1) and 14% on Cr (12% on Cr1); and the lowest mode of the waves that double the cell, at q = (1/2, 0, 1/2), is 109 cm⁻¹, with 52% of its kinetic energy on Sc, 30% on O (23% on O1) and 18% on Cr (18% on Cr2). A mode can be low because its atoms are heavy, so these shares needn't show which atom is held most loosely.", "A separate calculation of its harmonic spectrum, by frozen waves, found no imaginary mode at its own wavevectors.", "The remaining notes are on the crystal's structure and ground state.", "The magnetic order is undecided, since the lowest states are too close to rank with confidence.", "The gap depends on the order: in r²SCAN+U and on the same k-points, another state, with opposed spins and no net moment, has a gap that is 0.24 eV wider."]}, "run_times": {"this_property": ["Drawing of randomly displaced supercells: 2 s on 4 vCPUs (Intel Xeon).", "r²SCAN+U single point, 74 runs (spin-polarised): from 11 s (60 atoms, 4 k-points) to 49 s (100 atoms, 2×2×2 k-mesh) on 16 vCPUs (AMD EPYC), summing to 29 min.", "PBEsol+U single point (20 atoms, 54 k-points, spin-polarised): 14 s on 4 vCPUs (Intel Xeon).", "PBEsol+U single point (20 atoms, 196 k-points, spin-polarised): 7 s on 16 vCPUs (AMD EPYC).", "PBEsol+U relaxation (20 atoms, 54 k-points, spin-polarised, 5 steps): 8 s on 16 vCPUs (AMD EPYC).", "PBEsol+U single point with band energies, 3 runs (20 atoms, 196 k-points, spin-polarised): from 11 s (bands at 30 k-points) to 26 s (bands at 38 k-points) on 16 vCPUs, summing to 49 s.", "PBEsol+U DFPT permittivity and Born charges with their ground state (20 atoms, 81 k-points, spin-polarised): 2.0 min on 16 vCPUs (AMD EPYC).", "phono3py and FourPhonon, phonon Boltzmann transport with three-phonon scattering and randomly sampled four-phonon processes, after a fit of force constants to given forces (20 atoms, 375 three-phonon q-points): 5.8 min on 16 vCPUs (AMD EPYC).", "Together these used 10 vCPU-hours."]}}